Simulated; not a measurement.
{"formula": "TlAgYCl5", "space_group": "C2/c", "property": "electric field gradients and quadrupole couplings", "method": {"name": "r²SCAN+rVV10", "program": "dft", "known_error": "In our tests on 74 crystals, 83 quadrupole couplings of various elements lay typically 10% from the measured ones, and within 25% four times in five, though small ones can be far off."}, "notes": ["The gradients are for atoms at rest. Vzz is the tensor's principal value of largest size. A coupling is the size of eQVzz/h, for the isotope's tabulated quadrupole moment Q (Stone, IAEA, INDC(NDS)-0833, 2021). A site's number counts its element's sites in the structure's order.", "Spin–orbit coupling is left out, which can move the gradients at and beside Tl. In our tests it moved some heavy elements' by next to nothing, and Bi's in Bi₂Se₃ by over half.", "We haven't compared a gradient at Tl with measurement, so the known error doesn't cover it.", "The remaining notes are on the crystal's structure and ground state.", "r²SCAN+rVV10 puts Cu's and Ag's filled d levels too high, so such a compound's gap is typically 1 to 2 eV too narrow, and can close.", "With spin–orbit coupling a gap in r²SCAN+rVV10 is usually too narrow, so it needn't be nearer the real one than the gap without."], "caution": "Some of these results are doubtful; see the notes after them.", "values": {"sites": {"Tl": {"Vzz_1e21_V_per_m2": 9.59, "asymmetry": 0.77}, "Ag": {"Vzz_1e21_V_per_m2": -5.65, "asymmetry": 0.44}, "Y": {"Vzz_1e21_V_per_m2": -3.92, "asymmetry": 0.89}, "Cl1": {"Vzz_1e21_V_per_m2": -4.69, "asymmetry": 0.92, "Vzz_axis": "at 86° to its shortest bond (to Y)", "isotope": "35Cl", "quadrupole_coupling_size_MHz": 9.27, "highest_NQR_line_MHz": 5.25}, "Cl2": {"Vzz_1e21_V_per_m2": 5.18, "asymmetry": 0.65, "Vzz_axis": "at 30° to its shortest bond (to Y)", "isotope": "35Cl", "quadrupole_coupling_size_MHz": 10.2, "highest_NQR_line_MHz": 5.47}, "Cl3": {"Vzz_1e21_V_per_m2": 6.53, "asymmetry": 0.82, "Vzz_axis": "towards a neighbouring Ag", "isotope": "35Cl", "quadrupole_coupling_size_MHz": 12.9, "highest_NQR_line_MHz": 7.14}}}, "structure": {"cell": {"a": 8.327, "b": 11.605, "c": 9.589, "beta": 105}, "sites": [["Tl", "4e", 0, 0.3732, 0.25], ["Ag", "4e", 0, 0.6519, 0.25], ["Y", "4a", 0, 0, 0], ["Cl", "4e", 0, 0.0981, 0.25], ["Cl", "8f", 0.131, 0.1925, 0.6158], ["Cl", "8f", 0.1959, 0.4236, 0.9823]], "relaxed_in": "r²SCAN+rVV10", "starting_structure": "a calculated one from the Alexandria database"}, "ground_state": {"method": "r²SCAN+rVV10", "program": "dft", "energy_above_hull_meV_per_atom": 52, "magnetic_order": "none"}, "notes_on_the_results": {"notes": ["By Löwdin's projections, Cl1's p orbital along the axis of Vzz holds 1.88 electrons, and the two across it 1.79 each on average; Cl2's p orbital along the axis of Vzz holds 1.80 electrons, and the two across it 1.86 each on average; Cl3's p orbital along the axis of Vzz holds 1.78 electrons, and the two across it 1.86 each on average. These counts move charge from anions to cations, so they compare only between sites with like neighbours, and to about 0.03 electron. In our tests an imbalance of under 0.2 electron followed the gradient poorly.", "Where the asymmetry is near 1, Vzz's sign and axis say little.", "The remaining notes are on the crystal's structure and ground state.", "The crystal's relaxation moved far from the starting structure."]}, "run_times": {"this_property": ["r²SCAN+rVV10 single point with electric field gradients (16 atoms, 96 k-points): 21 s on 16 vCPUs (Intel Xeon).", "r²SCAN+rVV10 single point (16 atoms, 96 k-points): 30 s on 16 vCPUs (Intel Xeon).", "Together these used 14 vCPU-minutes."]}}